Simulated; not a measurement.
{"material": "amorphous Nb₀.₇Mg₀.₃O₂.₀₅ on monolayer MoS₂", "family": "amorphous insulators on monolayer channels", "design": {"channel": "MoS2", "host": "Nb", "guest": "Mg", "share": 0.3, "nitrogen": 0}, "what": "one periodic stack of amorphous Nb₀.₇Mg₀.₃O₂.₀₅ and monolayer MoS₂, with two interfaces", "formula": "Mg11Mo12Nb26H8O80S24", "method": "A stack is periodic, with one perfect trigonal prismatic sheet of 12 formula units between the two faces of a film of the insulator. The film was melted and quenched alone by the learned potential PET-MAD, with every mass set to 25 u, and four hydrogens on each face, which extra anions balance (two H₂O in an oxide). Restraints kept it within 21 Å, the anions apart, and each hydrogen on an anion near its face. That potential, with D3's dispersion, laid the sheet on the film and set the stack's height. Then r²SCAN+rVV10 relaxed its atoms for up to about eight steps at Γ, and r²SCAN at one other k-point lined up the sheet and the film's middle by the potentials at their atoms. The insulator's edges are medians over 6 cells of the glass alone, which PET-MAD quenched and r²SCAN relaxed. They are from PBE0 with 1/ε∞ of exact exchange, in one snapshot of PET-MAD's zero-point and 300 K vibrations. The sheet is cut from the 2H crystal, as r²SCAN+rVV10 relaxes that. Its edges are the free sheet's in HSE06, each moved as spin–orbit coupling moves r²SCAN's. The code is our DFT code, but for the crystal, the spin–orbit shifts and the glass's ε∞, which are VASP's.", "check_against_measurements": {"summary": "This method failed its check, against 20 barriers for holes by photoemission on MoS₂ and WS₂ of one or more layers. A change of insulator was 1.31 eV off (root mean square), where 0.5 was allowed and predicting no change gives 1.28. The values were 1.0 eV off, and the worst, one each of TiO₂ and ZnO, 2.5 eV. Three changes of channel on silica were 0.95 eV off, against 0.57. Six conduction edges by internal photoemission were from 0.4 eV too low to 1.4 eV too high. These figures are from before hydrogen was tethered to the anions in the melt. The channel's gap, which the barrier for electrons subtracts, is unchecked, as are the density, the permittivity and the bonds.", "properties": {}}, "caveats": ["The barriers rest on the dipoles of the film's faces, which the potential and the assumed amount of hydrogen set, and the standard errors leave that out. The potential feels no long-range field, and nothing keeps a film unpolarised. So a stack's barriers are for the film's middle, between faces whose own can differ by 2 eV. An insulator that is grown on a sheet may meet it quite differently, and its screening of the sheet's gap isn't included.", "A stack has a gap if r²SCAN gives it over 0.3 eV at its one k-point. The others are averaged in, and the mean is unsound if they are the majority.", "By our own rule, a cell is partly crystallised if its cations' strongest Bragg peak is over half a perfect crystal's. Glassy ones have 0.15 to 0.4 of it, and some lie between.", "The hybrid's gaps of these glasses can miss those of real films by about 2 eV either way. Silica's is 9.9 eV against a measured 8.9 (Afanas'ev and Stesmans, 2000).", "The quick quench leaves defects in some films, such as molecules of water, or silicon with under four anions."], "this_stack": {"electron_barrier_ev": 0.97, "hole_barrier_ev": 2.488, "r2scan_gap_at_one_k_point_ev": 2.126}, "mean_of_all_stacks": {"electron_barrier_ev": 1.201, "hole_barrier_ev": 2.256, "percent_with_a_gap": 100.0}, "partly_crystallised": false, "strongest_bragg_peak_of_the_cations": 0.216, "closest_pair_across_without_hydrogen": {"atoms": "S–O", "angstrom": 2.94}, "hydrogens_on_no_anion": 0, "oxygens_with_two_or_more_hydrogens": 2, "quench_ps": 14.7, "structure_from_learned_potential": {"lattice_angstrom": [[11.0, 0.0, 0.0], [-5.5, 9.526, 0.0], [0.0, 0.0, 25.9]], "sites_fractional": [["Mo", 0.1771, 0.6654, 0.0454], ["S", 0.8421, 0.3317, 0.9859], ["S", 0.8423, 0.3335, 0.106], ["Mo", 0.342, 0.9991, 0.046], ["S", 0.0087, 0.666, 0.9857], ["S", 0.0091, 0.6657, 0.1034], ["Mo", 0.1753, 0.1662, 0.0464], ["S", 0.8409, 0.833, 0.9861], ["S", 0.8422, 0.833, 0.1061], ["Mo", 0.3418, 0.4991, 0.0465], ["S", 0.0088, 0.1661, 0.9865], ["S", 0.0089, 0.1667, 0.1063], ["Mo", 0.5089, 0.8324, 0.046], ["S", 0.1757, 0.4983, 0.986], ["S", 0.1753, 0.4999, 0.1062], ["Mo", 0.5084, 0.3331, 0.0469], ["S", 0.1761, 0.0008, 0.9859], ["S", 0.1749, 0.9991, 0.106], ["Mo", 0.6754, 0.6659, 0.0465], ["S", 0.3421, 0.3324, 0.9867], ["S", 0.3414, 0.3327, 0.1068], ["Mo", 0.8422, 0.9995, 0.0464], ["S", 0.5091, 0.6656, 0.9862], ["S", 0.509, 0.6666, 0.1064], ["Mo", 0.6754, 0.166, 0.0462], ["S", 0.343, 0.833, 0.9859], ["S", 0.3418, 0.8322, 0.1058], ["Mo", 0.8401, 0.4978, 0.0454], ["S", 0.5089, 0.1675, 0.9867], ["S", 0.5083, 0.1658, 0.1064], ["Mo", 0.0085, 0.834, 0.0454], ["S", 0.6735, 0.4988, 0.9863], ["S", 0.6758, 0.5001, 0.1065], ["Mo", 0.0092, 0.3329, 0.0462], ["S", 0.676, 0.9997, 0.9863], ["S", 0.6753, 0.9993, 0.1063], ["Nb", 0.4551, 0.7356, 0.5222], ["Nb", 0.8848, 0.6038, 0.2735], ["O", 0.8176, 0.3955, 0.6769], ["O", 0.5816, 0.0073, 0.6082], ["O", 0.6895, 0.6858, 0.8257], ["Mg", 0.4883, 0.584, 0.8323], ["O", 0.4017, 0.0521, 0.662], ["O", 0.6219, 0.2879, 0.6032], ["Nb", 0.1152, 0.5657, 0.4465], ["Nb", 0.9363, 0.9102, 0.469], ["Nb", 0.5674, 0.529, 0.2857], ["O", 0.1071, 0.9737, 0.5007], ["Nb", 0.564, 0.0884, 0.4453], ["Nb", 0.0038, 0.7448, 0.6615], ["O", 0.5551, 0.9663, 0.3797], ["O", 0.7582, 0.1445, 0.4483], ["O", 0.8505, 0.7461, 0.5176], ["O", 0.9704, 0.7374, 0.3266], ["O", 0.3912, 0.4154, 0.4182], ["Nb", 0.4154, 0.2561, 0.7709], ["O", 0.9833, 0.8656, 0.4038], ["O", 0.2911, 0.7997, 0.7752], ["Nb", 0.353, 0.8663, 0.3758], ["Nb", 0.3879, 0.4259, 0.6003], ["O", 0.3518, 0.6195, 0.8675], ["O", 0.8618, 0.377, 0.7718], ["O", 0.2968, 0.046, 0.5762], ["O", 0.3503, 0.9572, 0.435], ["O", 0.062, 0.449, 0.6201], ["O", 0.0962, 0.6977, 0.4783], ["Mg", 0.7619, 0.4242, 0.4264], ["O", 0.9355, 0.0709, 0.4382], ["O", 0.7291, 0.773, 0.4294], ["O", 0.6593, 0.109, 0.7143], ["Mg", 0.2087, 0.1495, 0.5423], ["O", 0.2741, 0.186, 0.7174], ["O", 0.9725, 0.7089, 0.2148], ["O", 0.1167, 0.2506, 0.5082], ["O", 0.9931, 0.8047, 0.8069], ["O", 0.4046, 0.3635, 0.3137], ["O", 0.5658, 0.3526, 0.7154], ["O", 0.3245, 0.5464, 0.577], ["Nb", 0.2051, 0.6352, 0.6158], ["O", 0.2484, 0.2296, 0.6201], ["O", 0.4129, 0.641, 0.7732], ["O", 0.8619, 0.9948, 0.5268], ["O", 0.6956, 0.4568, 0.2655], ["Nb", 0.8132, 0.7588, 0.7727], ["O", 0.5311, 0.1243, 0.5141], ["Mg", 0.8493, 0.3567, 0.6011], ["O", 0.762, 0.7009, 0.284], ["O", 0.9648, 0.2515, 0.7043], ["O", 0.2858, 0.074, 0.8065], ["Mg", 0.4892, 0.9367, 0.6801], ["O", 0.0642, 0.5171, 0.8598], ["Nb", 0.7445, 0.9858, 0.5831], ["O", 0.2299, 0.6724, 0.3836], ["O", 0.4931, 0.5622, 0.2333], ["O", 0.3758, 0.3382, 0.5357], ["O", 0.3567, 0.7199, 0.6633], ["Nb", 0.1827, 0.887, 0.7879], ["Mg", 0.8038, 0.0403, 0.7102], ["O", 0.3189, 0.7714, 0.5554], ["O", 0.6635, 0.4862, 0.4792], ["O", 0.5618, 0.2197, 0.7941], ["O", 0.2758, 0.5844, 0.4787], ["O", 0.6473, 0.648, 0.7204], ["O", 0.2002, 0.7897, 0.8586], ["Nb", 1.0, 0.4261, 0.7142], ["O", 0.4893, 0.0132, 0.8847], ["O", 0.5925, 0.244, 0.4135], ["O", 0.0903, 0.6317, 0.6823], ["Mg", 0.6873, 0.5278, 0.6724], ["O", 0.8278, 0.1901, 0.5585], ["O", 0.9842, 0.3913, 0.483], ["O", 0.1619, 0.3767, 0.301], ["O", 0.8817, 0.6679, 0.7196], ["O", 0.8397, 0.6538, 0.6215], ["O", 0.2826, 0.9298, 0.3275], ["O", 0.4002, 0.4905, 0.6713], ["O", 0.9455, 0.4737, 0.3942], ["O", 0.1564, 0.902, 0.7157], ["O", 0.841, 0.004, 0.6389], ["O", 0.6023, 0.7922, 0.5726], ["Nb", 0.9988, 0.3895, 0.3411], ["O", 0.8588, 0.2161, 0.3389], ["Nb", 0.9318, 0.2006, 0.4945], ["Nb", 0.5896, 0.5719, 0.4285], ["O", 0.1406, 0.4995, 0.7651], ["O", 0.6052, 0.859, 0.7007], ["Nb", 0.8084, 0.7652, 0.357], ["O", 0.8239, 0.9312, 0.3389], ["O", 0.5756, 0.6346, 0.3532], ["O", 0.0483, 0.9988, 0.2746], ["O", 0.535, 0.8868, 0.4822], ["O", 0.8501, 0.4882, 0.549], ["O", 0.1805, 0.1436, 0.3678], ["O", 0.1305, 0.384, 0.393], ["O", 0.5131, 0.6083, 0.49], ["Nb", 0.7475, 0.5707, 0.5473], ["Mg", 0.7777, 0.0445, 0.3836], ["Mg", 0.1219, 0.9527, 0.3417], ["O", 0.0577, 0.9344, 0.6369], ["O", 0.7346, 0.5581, 0.387], ["Nb", 0.4864, 0.668, 0.7086], ["Nb", 0.4981, 0.1135, 0.5859], ["O", 0.1089, 0.7377, 0.5983], ["O", 0.588, 0.5136, 0.5987], ["Mg", 0.3018, 0.4198, 0.4865], ["Nb", 0.6909, 0.2793, 0.736], ["Nb", 0.2608, 0.3266, 0.361], ["O", 0.4185, 0.3898, 0.8097], ["Nb", 0.2391, 0.0725, 0.6581], ["O", 0.8504, 0.9327, 0.758], ["O", 0.9721, 0.4932, 0.2857], ["Mg", 0.1843, 0.8517, 0.5328], ["Nb", 0.235, 0.6332, 0.8223], ["H", 0.0222, 0.9315, 0.247], ["H", 0.1868, 0.3842, 0.265], ["H", 0.9765, 0.689, 0.1783], ["H", 0.9606, 0.9933, 0.2859], ["H", 0.1243, 0.7501, 0.8833], ["H", 0.5082, 0.0793, 0.8571], ["H", 0.3912, 0.9433, 0.881], ["H", 0.977, 0.4575, 0.8425]]}, "structure_after_r2scan": {"lattice_angstrom": [[11.0, 0.0, 0.0], [-5.5, 9.526, 0.0], [0.0, 0.0, 25.9]], "sites_fractional": [["Mo", 0.1933, 0.6486, 0.0254], ["S", 0.8595, 0.3154, 0.9646], ["S", 0.8586, 0.315, 0.0853], ["Mo", 0.3598, 0.9824, 0.0251], ["S", 0.0262, 0.6493, 0.9654], ["S", 0.0254, 0.6486, 0.0854], ["Mo", 0.1929, 0.1491, 0.0251], ["S", 0.86, 0.8159, 0.9647], ["S", 0.8594, 0.8157, 0.0856], ["Mo", 0.3591, 0.4821, 0.025], ["S", 0.0261, 0.1491, 0.9648], ["S", 0.0262, 0.1487, 0.0855], ["Mo", 0.5269, 0.8157, 0.0247], ["S", 0.1915, 0.4813, 0.9652], ["S", 0.1931, 0.482, 0.0857], ["Mo", 0.5262, 0.3158, 0.0252], ["S", 0.1929, 0.9825, 0.9648], ["S", 0.1933, 0.9828, 0.0854], ["Mo", 0.6936, 0.6488, 0.0251], ["S", 0.3594, 0.3156, 0.9646], ["S", 0.3595, 0.3158, 0.0853], ["Mo", 0.8594, 0.9822, 0.0251], ["S", 0.5273, 0.6481, 0.9645], ["S", 0.5266, 0.6489, 0.0851], ["Mo", 0.6926, 0.1486, 0.0248], ["S", 0.3597, 0.8152, 0.9653], ["S", 0.3607, 0.8158, 0.0854], ["Mo", 0.8587, 0.4815, 0.025], ["S", 0.5261, 0.1496, 0.9647], ["S", 0.5264, 0.149, 0.0853], ["Mo", 0.0263, 0.8163, 0.0253], ["S", 0.6927, 0.4819, 0.9646], ["S", 0.6929, 0.4822, 0.0855], ["Mo", 0.0259, 0.3155, 0.0254], ["S", 0.6935, 0.9824, 0.9645], ["S", 0.6926, 0.9821, 0.0852], ["Nb", 0.4418, 0.7371, 0.528], ["Nb", 0.8737, 0.6052, 0.278], ["O", 0.8141, 0.3928, 0.6818], ["O", 0.5831, 0.0224, 0.6203], ["O", 0.6923, 0.6893, 0.8345], ["Mg", 0.4914, 0.5993, 0.8423], ["O", 0.3991, 0.0638, 0.6701], ["O", 0.616, 0.2994, 0.6049], ["Nb", 0.1053, 0.57, 0.4534], ["Nb", 0.9243, 0.9124, 0.4769], ["Nb", 0.5576, 0.5277, 0.2943], ["O", 0.0958, 0.9779, 0.5091], ["Nb", 0.551, 0.0879, 0.4522], ["Nb", 0.0006, 0.7577, 0.6679], ["O", 0.5476, 0.9746, 0.3847], ["O", 0.7446, 0.1401, 0.4562], ["O", 0.8399, 0.7483, 0.5261], ["O", 0.9639, 0.7422, 0.3312], ["O", 0.379, 0.4151, 0.4259], ["Nb", 0.4232, 0.2732, 0.779], ["O", 0.9741, 0.865, 0.4116], ["O", 0.2947, 0.8171, 0.7724], ["Nb", 0.3461, 0.8704, 0.3806], ["Nb", 0.3792, 0.4349, 0.6083], ["O", 0.3408, 0.6269, 0.8705], ["O", 0.8763, 0.3943, 0.7754], ["O", 0.2926, 0.0569, 0.5846], ["O", 0.3386, 0.9637, 0.4383], ["O", 0.0596, 0.4556, 0.6335], ["O", 0.0891, 0.7035, 0.4853], ["Mg", 0.7562, 0.43, 0.4358], ["O", 0.9273, 0.0734, 0.4449], ["O", 0.7214, 0.7728, 0.4382], ["O", 0.6556, 0.1145, 0.7278], ["Mg", 0.1969, 0.1541, 0.5518], ["O", 0.2809, 0.2004, 0.7257], ["O", 0.9543, 0.6952, 0.2155], ["O", 0.1048, 0.2523, 0.5159], ["O", 0.9984, 0.8172, 0.8142], ["O", 0.3928, 0.3633, 0.322], ["O", 0.5713, 0.3624, 0.7227], ["O", 0.3135, 0.5546, 0.5857], ["Nb", 0.2029, 0.65, 0.6245], ["O", 0.2393, 0.2394, 0.6291], ["O", 0.4224, 0.6622, 0.7809], ["O", 0.8454, 0.9951, 0.5326], ["O", 0.6859, 0.4562, 0.2728], ["Nb", 0.8162, 0.7653, 0.7818], ["O", 0.5163, 0.1055, 0.5229], ["Mg", 0.842, 0.3628, 0.6068], ["O", 0.7519, 0.6997, 0.2913], ["O", 0.9571, 0.2438, 0.7118], ["O", 0.2963, 0.0864, 0.8125], ["Mg", 0.4817, 0.9472, 0.6943], ["O", 0.0621, 0.5255, 0.8499], ["Nb", 0.7355, 0.9912, 0.5919], ["O", 0.2236, 0.6764, 0.392], ["O", 0.4826, 0.5649, 0.2435], ["O", 0.3652, 0.3437, 0.5444], ["O", 0.3521, 0.7349, 0.6697], ["Nb", 0.1874, 0.901, 0.7934], ["Mg", 0.796, 0.0409, 0.7179], ["O", 0.3137, 0.7832, 0.5631], ["O", 0.655, 0.492, 0.4868], ["O", 0.5744, 0.2457, 0.8043], ["O", 0.2592, 0.5809, 0.4884], ["O", 0.6422, 0.6525, 0.7291], ["O", 0.207, 0.7969, 0.8585], ["Nb", 0.005, 0.4236, 0.7135], ["O", 0.5231, 0.9855, 0.8607], ["O", 0.5849, 0.2505, 0.4248], ["O", 0.0877, 0.6506, 0.6888], ["Mg", 0.6877, 0.537, 0.681], ["O", 0.824, 0.1961, 0.5667], ["O", 0.9695, 0.3922, 0.4886], ["O", 0.1505, 0.3773, 0.3087], ["O", 0.8768, 0.6766, 0.7262], ["O", 0.8331, 0.6564, 0.6283], ["O", 0.2723, 0.9295, 0.3321], ["O", 0.389, 0.4992, 0.6791], ["O", 0.9369, 0.4791, 0.401], ["O", 0.1471, 0.9175, 0.7219], ["O", 0.8359, 0.0036, 0.6458], ["O", 0.5897, 0.8009, 0.5782], ["Nb", 0.9891, 0.3926, 0.3483], ["O", 0.8487, 0.2191, 0.347], ["Nb", 0.9202, 0.203, 0.5011], ["Nb", 0.5789, 0.5729, 0.4365], ["O", 0.1573, 0.5115, 0.759], ["O", 0.6023, 0.8659, 0.7039], ["Nb", 0.8014, 0.7634, 0.3648], ["O", 0.8097, 0.9267, 0.3476], ["O", 0.5646, 0.6325, 0.362], ["O", 0.0402, 0.0081, 0.2827], ["O", 0.5129, 0.8772, 0.4829], ["O", 0.848, 0.4964, 0.5548], ["O", 0.1694, 0.1433, 0.3762], ["O", 0.1204, 0.3876, 0.4007], ["O", 0.4991, 0.6078, 0.4973], ["Nb", 0.7405, 0.5742, 0.5566], ["Mg", 0.7673, 0.0457, 0.3908], ["Mg", 0.1121, 0.9529, 0.3489], ["O", 0.0557, 0.9464, 0.6413], ["O", 0.7258, 0.5591, 0.3937], ["Nb", 0.4881, 0.6763, 0.7153], ["Nb", 0.4923, 0.1195, 0.5945], ["O", 0.1011, 0.7461, 0.6041], ["O", 0.5791, 0.5231, 0.6078], ["Mg", 0.29, 0.4194, 0.4934], ["Nb", 0.6988, 0.292, 0.7454], ["Nb", 0.2486, 0.326, 0.3687], ["O", 0.4212, 0.4062, 0.8167], ["Nb", 0.2353, 0.0836, 0.6664], ["O", 0.8434, 0.9343, 0.7656], ["O", 0.9614, 0.4969, 0.2932], ["Mg", 0.1774, 0.8593, 0.5396], ["Nb", 0.2405, 0.6444, 0.8192], ["H", 0.0235, 0.9534, 0.2516], ["H", 0.1786, 0.3877, 0.273], ["H", 0.9536, 0.6715, 0.1795], ["H", 0.9496, 0.9975, 0.2926], ["H", 0.1278, 0.7502, 0.8819], ["H", 0.5381, 0.0733, 0.8465], ["H", 0.4273, 0.9386, 0.8728], ["H", 0.9803, 0.4675, 0.8282]]}, "definitions": "The barrier for holes is the channel's valence edge less the insulator's, and that for electrons is the insulator's conduction edge less the channel's. By our own rule, the glass's valence edge passes over one filled level for every 20 anions, which in oxides usually puts it 0.2 to 0.7 eV under the highest, and with nitrogen can put it further. Its conduction edge passes over up to as many empty levels that are spread over fewer than ten atoms.", "run_times": ["r²SCAN and HSE06 on the channel in our DFT code, 2 runs (3 to 12 atoms): 8 to 30 s each on 16 vCPUs (AMD EPYC, Intel Xeon).", "melt, quench and vibrations of the glass with PET-MAD, 6 runs (104 atoms): 2,151 to 2,569 s each on 4 vCPUs (AMD EPYC).", "r²SCAN relaxation of the glass in our DFT code, 6 runs (104 atoms): 253 to 961 s each on 16 vCPUs (AMD EPYC, Intel Xeon).", "levels of the glass in our DFT code, once with HSE06 and twice with dielectric-dependent PBE0, 6 runs (104 atoms): 271 to 392 s each on 16 vCPUs (AMD EPYC).", "melt and quench of the film with PET-MAD, 16 runs (125 atoms): 2,096 to 6,480 s each on 4 vCPUs (AMD EPYC).", "relaxation of the sheet on the film with PET-MAD and D3, 16 runs (161 atoms): 483 to 1,402 s each on 4 vCPUs (AMD EPYC).", "r²SCAN+rVV10 relaxation of the stack in our DFT code, 16 runs (161 atoms): 61 to 208 s each on 16 vCPUs (AMD EPYC, Intel Xeon)."]}